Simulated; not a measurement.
{"formula": "Ca3NbO6", "space_group": "P2_1/c", "property": "Bader charges", "method": {"name": "r²SCAN, with Bader's analysis of the density", "program": "our DFT code", "known_error": "In our tests on over 100 crystals, our DFT code's and VASP's mean charges of an element differed by 0.01 e in the median, and by about 0.3 e at most, in perchlorates, where our DFT code's match a calculation with all the electrons."}, "notes": ["Sites are numbered by element in the order of the structure's list, and are given only where an element's atoms differ by 0.05 e or more.", "A Bader charge is not an oxidation state: in a salt it's usually smaller, and in an alloy it also counts how the atoms share the space.", "Our own script averages the atoms' charges, and gives any maximum of the density on a bond between two like atoms of a non-metal or metalloid to those atoms.", "Electrons between the atoms, as in an electride, count as an atom's unless the density has a maximum there.", "The remaining notes are on the crystal's structure and ground state.", "Without a U, r²SCAN can turn an insulating oxide or halide with moments into a metal.", "r²SCAN can give a metal moments that are too large, or that the real one lacks, and can choose the wrong order."], "caution": "The crystal's structure or ground state is in some doubt; see the notes after the results.", "structure": {"cell": {"a": 5.61, "b": 5.891, "c": 9.712, "beta": 124.28}, "sites": [["Ca", "2a", 0, 0, 0], ["Ca", "4e", 0.2161, 0.0605, 0.7385], ["Nb", "2d", 0.5, 0, 0.5], ["O", "4e", 0.1607, 0.1816, 0.4445], ["O", "4e", 0.2451, 0.7241, 0.4197], ["O", "4e", 0.4016, 0.0616, 0.2724]], "relaxed_in": "r²SCAN", "starting_structure": "a calculated one from the Materials Project"}, "values": {"mean_charges_e": {"Ca": 1.59, "Nb": 2.86, "O": -1.27}, "charges_of_unlike_sites_e": {"O1": -1.34, "O2": -1.24, "O3": -1.25}, "mean_basin_volumes_Å3": {"Ca": 11.7, "Nb": 8.8, "O": 14.8}}, "ground_state": {"method": "r²SCAN", "program": "our DFT code", "energy_above_hull_meV_per_atom": 104, "magnetic_order": "ferromagnetic", "kind_of_order_is_decided_in_this_method": false}, "notes_on_the_results": {"notes": ["The remaining notes are on the crystal's structure and ground state.", "The magnetic order is undecided, since the lowest states are too close to rank with confidence."]}, "run_times": {"this_property": ["Our DFT code, r²SCAN single point with Bader charges (20 atoms, 350 k-points, spin-polarised): 64 s on 16 vCPUs (AMD EPYC)."]}}